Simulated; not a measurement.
{"formula": "Sr2CrF8", "space_group": "C2/m", "property": "phonon spectrum", "method": {"name": "harmonic phonons by finite displacements in r²SCAN+U", "program": "Our DFT code for the forces and phonopy 4.13 for the interpolation, with our own scripts for the force constants and sums", "known_error": "In our tests of r²SCAN, 11 of 136 crystals with a measured structure had an imaginary mode, and in 7 crystals whose lowest mode was at 20i to 73i cm⁻¹, VASP's lay within 9 cm⁻¹ of it."}, "notes": ["The force constants are from frozen waves at 6 distinct wavevectors, on a superlattice that is at least 9 Å across.", "The LO–TO splitting is from Born charges and ε∞ found by perturbation theory in our DFT code with PBEsol+U, on the crystal as relaxed in PBEsol+U, with a U of 2.8 eV on Cr, so the longitudinal modes and the highest frequency are less sure than the rest.", "The optical frequencies at Γ are without the shift of the longitudinal modes.", "The zone's boundary is listed only where a wave doubles the cell.", "The dispersion's lines are in the reciprocal axes of the conventional cell, and run from Γ up to the wave that doubles the primitive cell. A point with * is interpolated, which is least sure for the lowest branches, and can make a real mode imaginary. At ζ = 0 the longitudinal modes have their shift for that direction. On a superlattice under 10 Å across, a low mode with * can be off by half or more, as one was in our test of HfVGe.", "A negative frequency is an imaginary one.", "Wavevectors q are in the reciprocal axes of the conventional cell.", "The remaining notes are on the crystal's structure and ground state.", "In our tests on five chlorides and bromides, the gap in r²SCAN with a U was up to 1.5 eV too narrow. We have tested no fluoride, whose gap may be several eV too narrow.", "r²SCAN+U can choose the wrong magnetic order, or give one to a crystal that really has none."], "caution": "Some of these results are doubtful; see the notes after them.", "structure": {"cell": {"a": 9.916, "b": 7.504, "c": 4.685, "beta": 110.28}, "sites": [["Sr", "4i", 0.3366, 0, 0.6396], ["Cr", "2a", 0, 0, 0], ["F", "4i", 0.1114, 0, 0.7732], ["F", "4i", 0.4062, 0, 0.1901], ["F", "8j", 0.12, 0.171, 0.2487]], "relaxed_in": "r²SCAN+U (U = 1 eV on Cr)", "starting_structure": "a calculated one from the Alexandria database"}, "values": {"has_imaginary_modes": null, "most_imaginary_frequency_cm-1": null, "most_imaginary_at": null, "highest_frequency_cm-1": null, "optical_frequencies_at_gamma_cm-1": null, "highest_longitudinal_frequency_at_gamma_cm-1": null, "frequencies_at_zone_boundary_cm-1": null, "dispersion_cm-1": null, "density_of_states": null, "mean_frequency_cm-1": null, "zero_point_energy_meV_per_atom": null, "vibrational_entropy_J_per_K_mol_atoms": null, "isochoric_heat_capacity_J_per_K_mol_atoms": null}, "ground_state": {"method": "r²SCAN+U", "program": "our DFT code", "energy_above_hull_meV_per_atom": 17, "magnetic_order": "ferromagnetic", "kind_of_order_is_decided_in_this_method": false}, "notes_on_the_results": {"notes": ["There are imaginary modes at 6 of the 6 wavevectors that were calculated. The lowest calculated mode is 1318i cm⁻¹ at q = (1/2, 1/2, 0). It has 99% of its kinetic energy on F. F moves furthest. So the crystal, as calculated, would distort at 0 K. But the noise in the force constants is put at 5.85 eV/Å², far above the usual. With a Hubbard U that can mean that the slightest shifts rearrange the electrons, so that the forces aren't proportional to them. The size of that frequency then means little.", "The sums over the modes don't count as values, since they need every mode to be real. With every imaginary mode, which is 8.4% of all, taken as a real one of the same size, the sums over the zone give a mean frequency of 295 cm⁻¹, a zero-point energy of 54.9 meV per atom, and at 298 K an entropy of 24.6 and a heat capacity of 20.6 J/(K·mol of atoms). The lowest gap in the spectrum runs from 417 to 458 cm⁻¹.", "With a Hubbard U, so large an imaginary mode, beside unusually noisy force constants, probably means that the electrons' calculated state is itself unstable, or nearly so, to an order of charges or orbitals that its cell or symmetry leaves out. It then doesn't show that the real crystal distorts. So none of its frequencies counts as a value.", "The forces are those of its calculated ferromagnetic order at 0 K.", "The remaining notes are on the crystal's structure and ground state.", "The magnetic order is undecided, since the lowest states are too close to rank with confidence.", "The gap depends on the order: in r²SCAN+U and on the same k-points, another state, with opposed spins and no net moment, has a gap that is 0.14 eV wider."]}, "run_times": {"this_property": ["Our DFT code, r²SCAN+U single point, 92 runs (spin-polarised): from 18 s (11 atoms, 192 k-points) to 12 min (22 atoms, 96 k-points) on 16 vCPUs, summing to 7.4 h.", "Our DFT code, PBEsol+U single point, 5 runs (11 atoms, spin-polarised): from 7 s (32 k-points, light settings) to 33 s (256 k-points) on 4 vCPUs (Intel Xeon), summing to 71 s.", "Our DFT code, PBEsol+U search for the lowest filling of the orbitals, 2 runs (11 atoms, 18 k-points, spin-polarised, light settings): 5 to 34 s each on 4 vCPUs (Intel Xeon).", "Our DFT code, PBEsol+U relaxation (11 atoms, 126 k-points, spin-polarised, 5 steps): 8 s on 16 vCPUs (AMD EPYC).", "Our DFT code, PBEsol+U single point with band energies, 2 runs (11 atoms, 256 k-points, spin-polarised): 15 s (bands at 24 k-points) and 16 s (bands at 233 k-points) on 16 vCPUs (Intel Xeon).", "Our DFT code, PBEsol+U DFPT permittivity and Born charges with their ground state (11 atoms, 147 k-points, further k-points of its own for the field's response, spin-polarised): 1.7 min on 16 vCPUs (Intel Xeon).", "phonopy, phonon spectrum and thermal properties from given force constants (11 atoms): 4 s on 4 vCPUs (AMD EPYC).", "phonopy, phonon density of states from given force constants (11 atoms): 3 s on 4 vCPUs (AMD EPYC).", "phonopy, phonon dispersion from given force constants (11 atoms): 2 s on 4 vCPUs (AMD EPYC).", "Together these used 120 vCPU-hours."]}}